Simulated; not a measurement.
{"material": "amorphous SiO₂/largely crystalline HfO₂ with an oxide layer of 75% In and 25% Mg", "family": "dipole layers between amorphous silica and largely crystalline hafnia", "design": {"dopant": "Mg", "codopant": "In", "share": 75}, "added_cations_1e14_per_cm2": {"In": 5.44, "Mg": 1.81}, "method": "Learned potentials made this structure. NEP89 quenched the two films, and PET-MAD relaxed them, and then, with every mass set to 25 u, melted the middle of the stack at 5000 K, held it at 3200 K for 4.5 ps, cooled it to 1400 K in 9 ps and then to 100 K, and relaxed it. r²SCAN at 500 eV (PAW, Γ point, dipole correction) then relaxed it for up to 12 steps, towards 0.12 eV/Å. Atoms tagged 0 stayed where the potentials put them, and those tagged 2 moved as one body. The undoped stacks' and crystalline oxides' values were calculated beforehand in the DFT code, with the same PAW files. A threshold shift is the vacuum step of a blank, which is the same stack with a layer of HfO₂, less this stack's.", "check_against_measurements": "This method missed its check: for six elements, differences between mean shifts were 0.32 V off, where 0.25 was allowed and predicting no change gives 0.44. That supports a large change's direction, and not its size. The other quantities are unchecked. No measured shift was compared for In.", "limits": "There is no silicon channel, gate metal or fixed charge, and the layer was put at the interface by hand. The potentials have no explicit long-range electrostatics. PET-MAD's energies favour large dipoles more than r²SCAN's do, so it probably exaggerates differences between layers. The slab's free faces can set its gap. The melt's height is fixed by an assumed volume for each oxide, which the added thickness mostly repeats.", "note": "This is one small glass. Its step scatters from glass to glass by 0.6 to 1.2 V, depending on the layer, so only the mean of many is a prediction. A state's shares are as the DFT code divides it among the atoms, and another division would give other shares.", "zero_of_the_shifts": "The blank only adds HfO₂ to HfO₂, which should shift nothing, yet its vacuum step lies 0.26 ± 0.05 V from that of the stack with no layer, for an unknown cause. So the zero of these shifts is unsure by about that much, and those from the blank were mostly more negative than the measured ones.", "threshold_shift_of_all_cells_V": {"mean": -0.276, "standard_error": 0.065, "cells": 128, "mean_from_the_stack_with_no_layer": -0.012}, "r2SCAN": {"vacuum_step_hafnia_less_silica_eV": -0.942, "slab_gap_eV": 2.911, "highest_filled_state_shares": {"Si": 0.0, "O": 0.96, "Hf": 0.03, "In": 0.01, "Mg": 0.0}, "lowest_empty_state_shares": {"Si": 0.01, "O": 0.52, "Hf": 0.06, "In": 0.4, "Mg": 0.01}, "threshold_shift_V": -1.2, "largest_force_left_eV_per_angstrom": 0.108, "dopants": {"In": {"effective_coordination_number": 4.9, "oxygen_bond_angstrom": 2.14, "share_of_its_oxygens_on_Si": 0.25, "share_of_its_oxygens_on_Hf": 0.75}, "Mg": {"effective_coordination_number": 3.44, "oxygen_bond_angstrom": 1.949, "share_of_its_oxygens_on_Si": 0.88, "share_of_its_oxygens_on_Hf": 0.25}}, "Si_O_Si_bridges": 43, "oxygens_on_one_Si": 10, "O_O_bonds": 0}, "structure_from_the_learned_potentials": {"cell_angstrom": [10.5, 10.5, 29.0], "elements": "Si Si O O O Si O Si Si O O Si O O Si O O O O O O Si O O Si Si Si Si O O O Si O O O O Si O Si O O O O O Si O O O Si O O Si O Si O O Si O O O Si O Si O O O O O Si O Si O Hf O Hf O O O O O O O O O Hf Hf Hf Hf O O O O O O O Hf Hf Hf O O O O O Hf Hf O O O O Hf O Hf O O O Hf O Hf Hf O Hf O O Hf O O O O Hf Hf Hf O Hf O O O O O Hf O Hf O O O In O Mg In In O In O O O Mg O In O O O O O In", "tags": "1101001110111000010010110100001001100010000000110111110001011111001110111111111111212121212221121122212222212222121221221212122121211121211112221111111111111111111", "positions_angstrom": [[9.372, 5.572, 12.678], [5.767, 7.534, 9.646], [6.332, 1.3, 5.31], [5.101, 4.448, 12.337], [5.314, 8.679, 8.518], [4.929, 1.329, 6.164], [4.205, 2.05, 11.64], [8.231, 3.614, 10.662], [1.797, 10.209, 13.789], [9.841, 3.925, 7.037], [6.779, 2.946, 10.989], [5.834, 2.013, 14.97], [0.286, 5.831, 11.928], [1.359, 10.039, 5.557], [8.41, 9.022, 7.504], [3.289, 8.158, 5.737], [5.456, 6.79, 6.533], [8.384, 5.016, 11.501], [3.045, 9.826, 7.75], [9.927, 9.384, 7.075], [4.51, 6.612, 10.133], [8.284, 3.799, 7.499], [1.419, 3.544, 11.625], [7.41, 0.111, 11.35], [10.483, 0.13, 6.202], [9.514, 8.642, 13.019], [7.74, 1.018, 6.085], [6.879, 6.454, 7.228], [4.402, 2.863, 6.244], [0.426, 1.409, 7.072], [1.661, 1.26, 10.698], [3.821, 6.833, 6.516], [3.861, 0.31, 5.474], [3.912, 4.511, 14.704], [6.931, 5.992, 15.426], [8.003, 7.577, 6.899], [0.567, 2.962, 7.464], [3.082, 6.84, 7.995], [0.629, 2.536, 10.618], [7.867, 2.301, 7.071], [8.279, 9.181, 9.096], [9.19, 0.723, 5.331], [6.716, 6.516, 8.847], [3.444, 5.372, 5.89], [4.472, 10.071, 8.523], [1.948, 3.514, 6.889], [6.414, 0.479, 15.072], [4.006, 0.012, 10.042], [2.856, 9.693, 6.12], [0.314, 0.074, 17.625], [9.52, 2.616, 11.032], [3.452, 5.821, 9.175], [6.602, 8.191, 10.845], [4.188, 5.365, 13.342], [8.104, 3.951, 9.091], [0.556, 2.949, 9.082], [3.469, 4.04, 6.839], [0.486, 9.261, 13.399], [7.447, 10.14, 6.866], [8.297, 9.331, 13.858], [5.546, 2.93, 12.018], [2.838, 10.415, 12.514], [1.67, 5.141, 11.536], [2.77, 5.59, 12.59], [3.98, 4.497, 8.344], [5.157, 0.792, 7.698], [2.14, 5.492, 10.037], [4.249, 1.676, 15.057], [3.174, 0.816, 11.192], [7.414, 4.981, 6.803], [7.872, 9.258, 10.675], [9.23, 8.71, 11.434], [7.675, 6.206, 19.489], [0.735, 7.79, 18.042], [9.25, 3.514, 18.31], [6.255, 2.271, 13.364], [7.605, 10.016, 17.977], [0.642, 2.702, 18.318], [9.816, 5.275, 16.671], [6.419, 3.186, 15.908], [7.573, 4.742, 17.835], [4.241, 2.272, 17.992], [2.396, 9.344, 23.681], [5.888, 7.598, 19.98], [2.394, 2.66, 22.156], [4.394, 6.326, 15.962], [5.893, 7.909, 22.161], [9.339, 8.933, 18.211], [4.144, 6.506, 21.675], [7.577, 2.271, 18.231], [9.395, 9.34, 23.686], [7.643, 9.028, 21.869], [2.393, 1.284, 23.628], [9.289, 7.688, 19.94], [4.342, 4.828, 17.565], [4.146, 10.495, 23.253], [5.937, 8.799, 18.3], [8.227, 4.491, 15.644], [2.394, 6.534, 23.631], [0.644, 9.028, 21.866], [0.647, 6.507, 21.674], [5.818, 2.368, 20.022], [0.644, 3.778, 21.863], [5.894, 2.661, 22.156], [7.645, 10.494, 23.254], [2.392, 4.093, 23.682], [7.642, 6.508, 21.675], [2.519, 2.421, 19.968], [4.143, 1.257, 21.672], [7.644, 5.244, 23.254], [0.646, 1.256, 21.67], [9.394, 2.66, 22.155], [9.453, 5.114, 19.56], [5.895, 4.089, 23.685], [7.597, 7.529, 17.986], [4.144, 5.244, 23.256], [7.645, 1.256, 21.671], [7.62, 0.871, 19.61], [0.645, 5.244, 23.253], [9.394, 6.531, 23.628], [0.608, 1.062, 19.551], [4.144, 3.778, 21.868], [2.557, 7.597, 20.056], [9.394, 7.91, 22.16], [2.321, 10.428, 19.599], [4.147, 9.03, 21.864], [9.394, 1.28, 23.624], [5.876, 5.049, 19.681], [2.395, 7.91, 22.158], [4.127, 0.978, 19.559], [0.645, 10.495, 23.252], [4.19, 10.04, 17.754], [4.132, 6.177, 19.531], [1.897, 3.133, 16.267], [5.894, 9.338, 23.69], [5.821, 10.298, 19.747], [9.395, 4.091, 23.683], [9.48, 8.303, 16.181], [5.933, 3.53, 18.254], [4.26, 7.403, 17.941], [2.603, 3.492, 18.081], [5.895, 1.278, 23.623], [7.645, 3.778, 21.866], [5.891, 6.529, 23.631], [0.644, 6.367, 19.613], [5.655, 8.373, 16.092], [2.806, 2.851, 14.655], [0.413, 1.607, 16.176], [7.602, 7.928, 15.365], [2.327, 5.162, 19.185], [2.523, 8.81, 18.292], [9.248, 7.049, 13.442], [9.338, 2.358, 20.042], [9.443, 10.347, 19.761], [7.248, 0.351, 13.223], [1.329, 1.215, 14.292], [0.495, 6.845, 16.12], [2.626, 9.51, 14.989], [9.205, 4.543, 13.898], [4.724, 6.735, 13.964], [2.497, 6.707, 15.954], [9.228, 2.756, 16.303], [4.486, 10.092, 15.613]]}, "structure_after_r2SCAN": {"cell_angstrom": [10.5, 10.5, 29.0], "elements": "Si Si O O O Si O Si Si O O Si O O Si O O O O O O Si O O Si Si Si Si O O O Si O O O O Si O Si O O O O O Si O O O Si O O Si O Si O O Si O O O Si O Si O O O O O Si O Si O Hf O Hf O O O O O O O O O Hf Hf Hf Hf O O O O O O O Hf Hf Hf O O O O O Hf Hf O O O O Hf O Hf O O O Hf O Hf Hf O Hf O O Hf O O O O Hf Hf Hf O Hf O O O O O Hf O Hf O O O In O Mg In In O In O O O Mg O In O O O O O In", "tags": "1101001110111000010010110100001001100010000000110111110001011111001110111111111111212121212221121122212222212222121221221212122121211121211112221111111111111111111", "positions_angstrom": [[9.332, 5.354, 12.652], [5.755, 7.527, 9.642], [6.332, 1.3, 5.31], [5.059, 4.254, 12.238], [5.314, 8.679, 8.518], [4.929, 1.329, 6.164], [4.133, 1.888, 11.721], [8.178, 3.446, 10.623], [1.861, 9.842, 13.677], [9.841, 3.925, 7.037], [6.731, 2.75, 10.92], [5.815, 1.669, 14.907], [0.23, 5.712, 11.903], [1.359, 10.039, 5.557], [8.41, 9.022, 7.504], [3.289, 8.158, 5.737], [5.456, 6.79, 6.533], [8.307, 4.8, 11.527], [3.045, 9.826, 7.75], [9.927, 9.384, 7.075], [4.502, 6.604, 10.133], [8.284, 3.799, 7.499], [1.38, 3.45, 11.597], [7.524, 0.036, 11.377], [10.483, 0.13, 6.202], [9.546, 8.405, 12.968], [7.74, 1.018, 6.085], [6.879, 6.454, 7.228], [4.402, 2.863, 6.244], [0.426, 1.409, 7.072], [1.626, 1.16, 10.691], [3.821, 6.833, 6.516], [3.861, 0.31, 5.474], [3.888, 4.184, 14.604], [6.916, 5.508, 15.468], [8.003, 7.577, 6.899], [0.567, 2.962, 7.464], [3.082, 6.84, 7.995], [0.599, 2.436, 10.589], [7.867, 2.301, 7.071], [8.279, 9.181, 9.096], [9.19, 0.723, 5.331], [6.716, 6.516, 8.847], [3.444, 5.372, 5.89], [4.472, 10.071, 8.523], [1.948, 3.514, 6.889], [6.439, 0.156, 14.968], [4.02, -0.018, 10.023], [2.856, 9.693, 6.12], [0.333, -0.494, 17.472], [9.485, 2.466, 10.97], [3.442, 5.816, 9.178], [6.594, 8.168, 10.847], [4.152, 5.119, 13.284], [8.104, 3.951, 9.091], [0.556, 2.949, 9.082], [3.469, 4.04, 6.839], [0.581, 8.851, 13.301], [7.447, 10.14, 6.866], [8.439, 9.147, 13.884], [5.528, 2.728, 11.996], [2.826, 10.127, 12.371], [1.635, 5.047, 11.517], [2.725, 5.462, 12.603], [3.98, 4.497, 8.344], [5.157, 0.792, 7.698], [2.136, 5.458, 10.043], [4.252, 1.293, 14.978], [3.128, 0.678, 11.178], [7.414, 4.981, 6.803], [7.908, 9.177, 10.674], [9.245, 8.538, 11.39], [7.844, 5.56, 19.393], [0.817, 7.187, 18.003], [9.413, 2.847, 18.259], [6.251, 2.074, 13.335], [7.766, 9.412, 17.85], [0.794, 2.026, 18.209], [9.99, 4.812, 16.606], [6.459, 2.75, 15.906], [7.761, 4.126, 17.761], [4.402, 1.596, 17.883], [2.57, 8.582, 23.564], [6.098, 6.898, 19.893], [2.568, 1.898, 22.039], [4.718, 5.802, 15.918], [6.068, 7.147, 22.044], [9.485, 8.287, 18.109], [4.318, 5.743, 21.558], [7.748, 1.635, 18.114], [9.57, 8.578, 23.569], [7.818, 8.265, 21.752], [2.568, 0.522, 23.511], [9.441, 6.972, 19.845], [4.479, 4.182, 17.489], [4.32, 9.732, 23.136], [6.138, 8.174, 18.214], [8.366, 4.058, 15.666], [2.569, 5.772, 23.514], [0.818, 8.265, 21.748], [0.821, 5.744, 21.557], [5.991, 1.643, 19.897], [0.818, 3.015, 21.746], [6.068, 1.899, 22.039], [7.82, 9.731, 23.137], [2.566, 3.33, 23.565], [7.817, 5.745, 21.558], [2.666, 1.672, 19.846], [4.317, 0.494, 21.555], [7.819, 4.482, 23.137], [0.821, 0.493, 21.553], [9.569, 1.898, 22.038], [9.618, 4.414, 19.493], [6.07, 3.326, 23.568], [7.788, 6.912, 17.884], [4.318, 4.482, 23.14], [7.82, 0.494, 21.554], [7.779, 0.211, 19.49], [0.819, 4.481, 23.136], [9.569, 5.769, 23.512], [0.775, 0.333, 19.412], [4.319, 3.016, 21.751], [2.777, 6.889, 19.883], [9.569, 7.148, 22.043], [2.46, 9.682, 19.334], [4.322, 8.268, 21.747], [9.569, 0.518, 23.507], [6.056, 4.342, 19.596], [2.57, 7.148, 22.042], [4.265, 0.256, 19.426], [0.82, 9.732, 23.135], [4.378, 9.375, 17.639], [4.334, 5.473, 19.426], [1.981, 2.655, 16.183], [6.068, 8.576, 23.573], [5.983, 9.607, 19.661], [9.569, 3.328, 23.566], [9.643, 7.733, 16.034], [6.088, 2.866, 18.156], [4.65, 6.702, 17.853], [2.768, 2.824, 17.985], [6.07, 0.516, 23.506], [7.819, 3.016, 21.749], [6.066, 5.767, 23.514], [0.807, 5.685, 19.493], [5.844, 7.934, 15.977], [2.814, 2.458, 14.517], [0.499, 1.086, 16.089], [7.75, 7.467, 15.241], [2.487, 4.461, 19.104], [2.746, 8.002, 18.024], [9.066, 6.834, 13.343], [9.497, 1.633, 19.925], [9.606, 9.632, 19.672], [7.385, 0.143, 13.243], [1.339, 0.827, 14.167], [0.718, 6.336, 16.037], [2.745, 9.159, 14.836], [9.285, 4.338, 13.884], [4.786, 6.417, 13.956], [2.76, 6.55, 16.186], [9.324, 2.291, 16.155], [4.611, 9.634, 15.524]]}, "run_times": ["melt and quench of 2 cells with the learned potential PET-MAD, 64 runs (163 atoms): 2,043 to 5,865 s each on 4 vCPUs (AMD EPYC, Intel Xeon).", "r²SCAN relaxation, 128 runs (163 atoms): 87 to 713 s each on 16 vCPUs (AMD EPYC, Intel Xeon).", "HSE06 single point, 4 runs (163 atoms): 634 to 851 s each on 16 vCPUs (AMD EPYC, Intel Xeon)."]}